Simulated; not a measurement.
{"formula": "Tb3WO6(BO3)", "space_group": "P6_3", "property": "surface energy and band edges", "of": {"face": "(1 1 -2 1)", "terminations": ["4 O, with TbWO3 at 0.53 Å beneath it as cut", "O, with O2B at 0.21 Å beneath it as cut"]}, "method": {"name": "r²SCAN on a slab", "program": "our DFT code"}, "notes": ["The cut breaks 13.9 Tb–O (2.26 to 2.60 Å), 2.0 W–O (1.87 to 1.98 Å) and 1.0 B–O (1.37 Å) bonds per nm², for the two new faces together.", "The slab's two sides differ, so its energy and stress are their means, and any pair of numbers is in the order of the terminations.", "The slab is bare and stoichiometric. A learned potential (PET-OMat) chose its cut.", "The values leave out spin–orbit coupling.", "The remaining notes are on the crystal's structure and ground state.", "Tb is calculated as trivalent, with its 4f electrons held in the core, so their moment and levels are left out. Its PAW file is pslibrary's, regenerated with an added f projector that was set by agreement with VASP.", "Tb's filled 4f level can really lie above the anions' bands, and narrow the gap greatly.", "The gap in r²SCAN is usually too narrow, unless a real 4f level lies inside it.", "The ground state's values with spin–orbit coupling are our DFT code's without it, plus the changes that VASP finds in r²SCAN, since our DFT code can't add it with our PAW files that hold 4f electrons in the core."], "caution": "Some of these results are doubtful; see the notes after them.", "structure": {"cell": {"a": 8.478, "c": 5.363}, "sites": [["Tb", "6c", 0.0833, 0.358, 0], ["W", "2b", "1/3", "2/3", 0.458], ["B", "2a", 0, 0, 0.3368], ["O", "6c", 0.0523, 0.181, 0.3462], ["O", "6c", 0.1337, 0.619, 0.2245], ["O", "6c", 0.1977, 0.7315, 0.6653]], "relaxed_in": "r²SCAN", "starting_structure": "a calculated one from the Materials Project", "slab": {"atoms": 168, "thickness_A": 20.0, "surface_cell": {"a": 10.03, "b": 10.03, "gamma": 94.1}}}, "values": {"mean_surface_energy_J_per_m2": null, "ionisation_energy_eV": null, "electron_affinity_eV": null}, "ground_state": {"method": "r²SCAN", "program": "our DFT code", "energy_above_hull_meV_per_atom": 3, "magnetic_order_without_4f_moments": "none"}, "notes_on_the_results": {"notes": ["As cut, the slab has an electric field inside, from a polar cut or from charge that passes between its sides, and it wasn't relaxed. Another termination of this face needn't have one. Such a field tilts a slab's levels, and makes its energy depend on its thickness. So its figures are unreliable, and none is given as a value."], "on_the_method": {"known_error": "None applies, since it gives no value."}}, "run_times": {"this_property": ["The learned potential PET-OMat, first guess at the structure, which DFT may not use (28 atoms): 9 s on 4 vCPUs (AMD EPYC).", "The learned potential PET-OMat, screening and relaxations of candidate slabs, 5 runs: from 3.0 min (at most 128 atoms, 1 face) to 15 min (at most 128 atoms, 8 faces) on 16 vCPUs (AMD EPYC), summing to 37 min.", "Our DFT code, r²SCAN relaxation in a fixed cell, 6 runs (6 k-points, cell with vacuum): from 20 s (56 atoms, 9 steps) to 2.3 min (140 atoms, 6 steps) on 16 vCPUs, summing to 7.2 min.", "Our DFT code, r²SCAN single point, 19 runs: from 10 s (56 atoms, 6 k-points, cell with vacuum) to 17 min (168 atoms, 36 k-points, cell with vacuum) on 16 vCPUs, summing to 63 min.", "Our DFT code, r²SCAN single point, 4 runs (28 atoms): from 40 s (48 k-points) to 64 s (36 k-points) on 4 vCPUs (Intel Xeon), summing to 3.5 min.", "Our DFT code, r²SCAN single point with band energies, 3 runs (cell with vacuum): from 92 s (84 atoms, 12 k-points, bands at 22 k-points) to 4.7 min (140 atoms, 8 k-points, bands at 18 k-points) on 16 vCPUs (Intel Xeon), summing to 8.4 min.", "Our DFT code, r²SCAN single point with band energies (28 atoms, 36 k-points, bands at 1 k-point): 36 s on 4 vCPUs (Intel Xeon).", "Our DFT code, HSE06 single point with band energies (28 atoms, 36 k-points, bands at 2 k-points): 2.0 min on 16 vCPUs (AMD EPYC).", "Our DFT code, HSE06 single point, 3 runs (cell with vacuum): from 11 min (56 atoms, 6 k-points) to 32 min (84 atoms, 3 k-points) on 16 vCPUs (AMD EPYC), summing to 54 min.", "Together these used 46 vCPU-hours.", "These runs were for 7 cuts of its faces together."]}}